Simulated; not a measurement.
{"formula": "Pd4CuAs2", "space_group": "P4/mmm", "property": "Bader charges", "method": {"name": "r²SCAN, with Bader's analysis of the density", "program": "our DFT code", "known_error": "In our tests on over 100 crystals, our DFT code's and VASP's mean charges of an element differed by 0.01 e in the median, and by about 0.3 e at most, in perchlorates, where our DFT code's match a calculation with all the electrons."}, "notes": ["Sites are numbered by element in the order of the structure's list, and are given only where an element's atoms differ by 0.05 e or more.", "A Bader charge is not an oxidation state: in a salt it's usually smaller, and in an alloy it also counts how the atoms share the space.", "Our own script averages the atoms' charges, and gives any maximum of the density on a bond between two like atoms of a non-metal or metalloid to those atoms.", "Electrons between the atoms, as in an electride, count as an atom's unless the density has a maximum there."], "values": {"mean_charges_e": {"Pd": -0.11, "Cu": 0.28, "As": 0.08}, "charges_of_unlike_sites_e": {"As1": 0.13, "As2": 0.02}, "mean_basin_volumes_Å3": {"Pd": 16.6, "Cu": 11.3, "As": 15.4}}, "structure": {"cell": {"a": 4.079, "c": 6.513}, "sites": [["Pd", "4i", 0, 0.5, 0.2681], ["Cu", "1a", 0, 0, 0], ["As", "1b", 0, 0, 0.5], ["As", "1c", 0.5, 0.5, 0]], "relaxed_in": "r²SCAN", "starting_structure": "a calculated one from the Alexandria database"}, "ground_state": {"method": "r²SCAN", "program": "our DFT code", "energy_above_hull_meV_per_atom": 92, "magnetic_order": "none"}, "run_times": {"this_property": ["Our DFT code, r²SCAN single point with Bader charges (7 atoms, 810 k-points): 33 s on 4 vCPUs (Intel Xeon)."]}}